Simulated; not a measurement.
{"subject": "Diffusion of As along the coincidence interface of Cu(111) with N-terminated WC-type TaN(0001)", "series": ["Solutes and the host's own atoms diffusing along the coincidence interface of Cu(111) with N-terminated WC-type TaN(0001), in which the moving element changes", "Diffusion of As along interfaces of Cu (fcc), in which the liner or cap changes"], "method": "Plane-wave PAW r²SCAN, at a cutoff of 510 eV, with no spin–orbit coupling, zero-point energy, tunnelling or entropy. The periodic cell has 147 sites and one defect, 8.8 Å from its images. Its size is fixed, as are the atoms at its second interface, 14.0 Å away through the Cu and 9.9 Å on the other side. The perfect crystal's cell has 108 sites, and meshes that are about as dense. A learned potential proposed the defect's forms and the hops between them, some of several atoms at once, from 4.5 Å into the Cu, where heights are negative, to 1.0 Å beyond the interface. The guest wasn't tried on the sites of the TaN or inside that, where it may lie lower. An optimiser of ours then relaxed on r²SCAN's forces the forms that might be lowest, and the forms and saddles of the lowest routes, aiming at 0.03 eV/Å, on 6 k-points and with a Gaussian smearing of 0.25 eV. Those runs had no spin. It passed by those of the host's hops that the potential, corrected by the case's DFT results, put about 0.3 eV or more under their route's top. Hops in which atoms pass from site to site in a ring round the cell were left out. Each relaxed hop was traced from end to end, in steps that move no atom by more than about 1 Å, so a short one may have no points but its ends and its top. No frequencies were calculated. Each energy is a single point on 35 k-points, with a search for lower electronic states, extrapolated from a smearing of 0.15 eV. There the program solves a few k-points and interpolates to the rest, and the search's trials take a coarser mesh. The other methods are such single points on r²SCAN's deciding structures, on 35 k-points, scaled to their own volume of Cu: PBEsol (480 eV, lengths × 0.9964) and RPBE (480 eV, lengths × 1.0269). Lengths, charges and moments are r²SCAN's. A route is a chain of hops that carries As on without end, at least partly along the named direction, and its migration barrier is its highest point over that defect's lowest form. A guest and its vacancy or extra atom travel together, within about half the cell's width, so routes on which they part are left out. Each activation energy counts from the lowest state in its own cell, so where the interface binds the mover it can have a higher one than the crystal and still carry more. An activation energy adds the cost of forming that defect from the lowest state of As in the same cell, with the host's atoms taken from or given to the perfect crystal.", "known_errors": "In random cases without a gap, a second search, twice as hard and on another potential, changed the easiest direction's value by 0.03 eV on average (2% of the mean value), and by over 0.1 eV in 4 of 32, and the other direction's by 0.02 eV on average (1% of the mean value), and by over 0.1 eV in 3 of 32. In tests, mostly of metals' grain boundaries, a new search in a cell of about twice the area changed the easiest direction's value by 0.15 eV on average (8% of the mean value), and by over 0.1 eV in 7 of 12, and the other direction's by 0.13 eV on average (6% of the mean value), and by over 0.1 eV in 3 of 11. One ordered boundary or interface at 0 K isn't a real one, which is more disordered and has many routes.", "lab_check": "This sort missed its lab check, of activation energies along wires' interfaces. Differences between liners or caps were off by 0.39 eV, or 128% of their measured size. Real liners and caps are often amorphous, and ours are crystals.", "clean_interface": {"method": "r²SCAN", "surface_cells_of_wire_and_partner": [4, 3], "angle_between_their_shortest_lattice_vectors_deg": 30.0, "wire_strain_percent": 0, "partner_principal_strains_percent": [-0.6, -0.6], "wire_thickness_A": 14.0, "partner_thickness_A": 9.9, "wire_atoms_in_a_full_layer": 12, "wire_atoms_added_at_the_interface": 0, "wires_outer_layers": [{"atoms": 12, "spacing_from_the_partners_first_layer_A": 1.65}], "pairs_across_the_interface": {"Cu-N": {"shortest_A": 1.88, "within_2.44_A": {"pairs_per_nm2": 31.6, "mean_A": 2.1}}, "Cu-Ta": {"shortest_A": 2.92, "within_3.62_A": {"pairs_per_nm2": 40.6, "mean_A": 3.34}}}, "work_of_parting_one_layer_within_the_wire_J_m2": 3.32, "found_by": "learned potentials' searches over translations and the number of the wire's atoms, with the lowest forms relaxed in r²SCAN. The orientation and termination were chosen, and the interface was kept sharp."}, "in_the_perfect_crystal": [{"defect": "As on a site", "searched": {"PET-MAD": {"starts": 5, "forms": 1}, "r²SCAN": {"forms": 1}}, "forms": [{"form": "A", "As": {"neighbours_A": {"Cu": [2.56, 2.57, 2.57, 2.57, 2.57, 2.57, 2.57, 2.57, 2.57, 2.57, 2.57, 2.57]}, "next_atom_beyond_those_A": 3.6, "Voronoi_volume_A3": 12.0, "from_the_nearest_Cu_site_A": 0.0, "Bader_charge_e": -0.37}, "over_the_lowest_form_eV": {"r²SCAN": 0.0}}], "lowest_form_over_the_lowest_state_of_As_here_eV": {"r²SCAN": 0.0, "PBEsol": 0.0, "RPBE": 0.0}}, {"defect": "As in place of Cu, with one Cu vacancy", "searched": {"PET-MAD": {"starts": 20, "forms": 5, "paths": 10}, "r²SCAN": {"forms": 1, "paths": 2, "further_tops_looked_at": 1}}, "forms": [{"form": "A", "As": {"neighbours_A": {"Cu": [2.51, 2.51, 2.51, 2.51, 2.56, 2.56, 2.6, 2.6, 2.6, 2.6, 2.61]}, "next_atom_beyond_those_A": 3.53, "Voronoi_volume_A3": 12.9, "from_the_nearest_Cu_site_A": 0.09, "Bader_charge_e": -0.37}, "emptiest_Cu_site_before_it_was_emptied": {"neighbours_A": {"Cu": [2.53, 2.53, 2.53, 2.53, 2.53, 2.53, 2.53, 2.53, 2.53, 2.53, 2.53, 2.53]}, "next_atom_beyond_those_A": 3.58, "Voronoi_volume_A3": 11.4}, "nearest_atom_to_that_site_now_A": 2.44, "As_to_that_A": 2.44, "over_the_lowest_form_eV": {"r²SCAN": 0.0}}], "lowest_form_over_the_lowest_state_of_As_here_eV": {"r²SCAN": 0.84, "PBEsol": 0.96, "RPBE": 0.75}, "main_hops": [{"hop": 1, "between_forms": ["A", "A"], "atoms_that_move_A": [["As", 2.36]], "As_at_the_top": {"neighbours_A": {"Cu": [2.33, 2.33, 2.34, 2.34, 2.77, 2.77, 2.77, 2.78]}, "next_atom_beyond_those_A": 3.34, "Voronoi_volume_A3": 14.7, "Bader_charge_e": -0.25}, "top_over_its_two_ends_eV": {"r²SCAN": [0.58, 0.58]}, "top_over_the_lowest_form_eV": {"r²SCAN": 0.58}}, {"hop": 2, "between_forms": ["A", "A"], "atoms_that_move_A": [["Cu", 2.52]], "Cu_at_the_top": {"neighbours_A": {"Cu": [2.32, 2.35, 2.36, 2.69, 2.7, 2.79, 2.79], "As": [2.33]}, "next_atom_beyond_those_A": 3.29, "Voronoi_volume_A3": 14.6, "Bader_charge_e": 0.12}, "top_over_its_two_ends_eV": {"r²SCAN": [0.8, 0.8]}, "top_over_the_lowest_form_eV": {"r²SCAN": 0.8}}], "lowest_route_in_any_direction": {"hops_in_a_repeat": 4, "repeat_A": 2.53, "highest_hop": 2, "migration_barrier_eV": {"r²SCAN": 0.8, "PBEsol": 0.82, "RPBE": 0.68}}}, {"defect": "As as an interstitial, or on a site beside an interstitial Cu atom", "not_calculated": "The learned potential put this defect's forms, and any routes that it found, over 1 eV above another's."}], "at_the_interface": [{"defect": "As on a site", "searched": {"PET-MAD": {"starts": 20, "forms": 4}, "r²SCAN": {"forms": 3}}, "forms": [{"form": "A", "As": {"height_A": -0.98, "neighbours_A": {"N": [1.88]}, "next_atom_beyond_those_A": 2.47, "Voronoi_volume_A3": 10.9, "from_the_nearest_Cu_site_A": 0.01, "Bader_charge_e": 0.15}, "over_the_lowest_form_eV": {"r²SCAN": 0.0}}, {"form": "B", "As": {"height_A": -2.92, "neighbours_A": {"Cu": [2.41, 2.53, 2.53, 2.53, 2.54, 2.55, 2.55, 2.58, 2.6, 2.6, 2.63, 2.67]}, "next_atom_beyond_those_A": 3.56, "Voronoi_volume_A3": 11.8, "from_the_nearest_Cu_site_A": 0.02, "Bader_charge_e": -0.36}, "over_the_lowest_form_eV": {"r²SCAN": 0.01}}], "lowest_form_over_the_lowest_state_of_As_here_eV": {"r²SCAN": 0.0, "PBEsol": 0.0, "RPBE": 0.05}}, {"defect": "As in place of Cu, with one Cu vacancy", "searched": {"PET-MAD": {"starts": 96, "forms": 62, "paths": 164}, "r²SCAN": {"forms": 9, "paths": 5, "further_tops_looked_at": 15}}, "forms": [{"form": "A", "As": {"height_A": -2.86, "neighbours_A": {"Cu": [2.39, 2.49, 2.49, 2.53, 2.55, 2.56, 2.58, 2.58, 2.6, 2.6, 2.63]}, "next_atom_beyond_those_A": 3.53, "Voronoi_volume_A3": 12.5, "from_the_nearest_Cu_site_A": 0.05, "Bader_charge_e": -0.37}, "emptiest_Cu_site_before_it_was_emptied": {"height_A": -0.77, "neighbours_A": {"N": [2.13, 2.14]}, "next_atom_beyond_those_A": 2.48, "Voronoi_volume_A3": 10.9}, "nearest_atom_to_that_site_now_A": 2.17, "As_to_that_A": 2.56, "over_the_lowest_form_eV": {"r²SCAN": 0.0}}, {"form": "B", "As": {"height_A": -2.88, "neighbours_A": {"Cu": [2.37, 2.5, 2.51, 2.53, 2.54, 2.55, 2.55, 2.57, 2.61, 2.63, 2.64]}, "next_atom_beyond_those_A": 3.57, "Voronoi_volume_A3": 12.5, "from_the_nearest_Cu_site_A": 0.07, "Bader_charge_e": -0.37}, "emptiest_Cu_site_before_it_was_emptied": {"height_A": -0.77, "neighbours_A": {"N": [2.13, 2.14]}, "next_atom_beyond_those_A": 2.48, "Voronoi_volume_A3": 10.9}, "nearest_atom_to_that_site_now_A": 2.17, "As_to_that_A": 2.51, "over_the_lowest_form_eV": {"r²SCAN": 0.03}}, {"form": "C", "As": {"height_A": -2.74, "neighbours_A": {"Cu": [2.48, 2.49, 2.5, 2.53, 2.54, 2.57, 2.57, 2.6, 2.65, 2.67, 2.68]}, "next_atom_beyond_those_A": 3.38, "Voronoi_volume_A3": 13.0, "from_the_nearest_Cu_site_A": 0.11, "Bader_charge_e": -0.35}, "emptiest_Cu_site_before_it_was_emptied": {"height_A": -0.77, "neighbours_A": {"N": [2.13, 2.14]}, "next_atom_beyond_those_A": 2.48, "Voronoi_volume_A3": 10.9}, "nearest_atom_to_that_site_now_A": 2.17, "As_to_that_A": 2.43, "over_the_lowest_form_eV": {"r²SCAN": 0.07}}, {"form": "D", "As": {"height_A": -2.79, "neighbours_A": {"Cu": [2.48, 2.5, 2.52, 2.52, 2.56, 2.59, 2.6, 2.6, 2.64, 2.64, 2.69]}, "next_atom_beyond_those_A": 3.33, "Voronoi_volume_A3": 13.1, "from_the_nearest_Cu_site_A": 0.13, "Bader_charge_e": -0.34}, "emptiest_Cu_site_before_it_was_emptied": {"height_A": -2.9, "neighbours_A": {"Cu": [2.42, 2.5, 2.5, 2.51, 2.51, 2.52, 2.53, 2.55, 2.56, 2.56, 2.56, 2.6]}, "next_atom_beyond_those_A": 3.54, "Voronoi_volume_A3": 11.4}, "nearest_atom_to_that_site_now_A": 2.38, "As_to_that_A": 2.39, "over_the_lowest_form_eV": {"r²SCAN": 0.88}}, {"form": "E", "As": {"height_A": -2.9, "neighbours_A": {"Cu": [2.4, 2.48, 2.48, 2.53, 2.56, 2.56, 2.6, 2.6, 2.65, 2.67, 2.68]}, "next_atom_beyond_those_A": 3.48, "Voronoi_volume_A3": 12.9, "from_the_nearest_Cu_site_A": 0.12, "Bader_charge_e": -0.35}, "emptiest_Cu_site_before_it_was_emptied": {"height_A": -2.84, "neighbours_A": {"Cu": [2.51, 2.51, 2.51, 2.53, 2.53, 2.53, 2.55, 2.55, 2.55, 2.56, 2.56, 2.56]}, "next_atom_beyond_those_A": 3.46, "Voronoi_volume_A3": 11.5}, "nearest_atom_to_that_site_now_A": 2.39, "As_to_that_A": 2.39, "over_the_lowest_form_eV": {"r²SCAN": 0.88}}], "lowest_form_over_the_lowest_state_of_As_here_eV": {"r²SCAN": 0.05, "PBEsol": 0.2, "RPBE": 0.0}, "main_hops": [{"hop": 1, "between_forms": ["E", "D"], "atoms_that_move_A": [["As", 2.27]], "As_at_the_top": {"height_A": -2.79, "neighbours_A": {"Cu": [2.32, 2.34, 2.35, 2.38, 2.52, 2.64, 2.87, 2.89]}, "next_atom_beyond_those_A": 3.26, "Voronoi_volume_A3": 14.6, "Bader_charge_e": -0.24}, "top_over_its_two_ends_eV": {"r²SCAN": [0.48, 0.48]}, "top_over_the_lowest_form_eV": {"r²SCAN": 1.36}}], "lowest_route_along_[-101]": {"hops_in_a_repeat": 14, "repeat_A": {"[-101]": 2.53, "[1-21]": 4.38}, "highest_hop": 1, "migration_barrier_eV": {"r²SCAN": 1.36, "PBEsol": 1.32, "RPBE": 1.3}}, "lowest_route_along_[1-21]": {"hops_in_a_repeat": 14, "repeat_A": {"[-101]": 2.53, "[1-21]": 4.38}, "highest_hop": 1, "migration_barrier_eV": {"r²SCAN": 1.36, "PBEsol": 1.32, "RPBE": 1.3}}}, {"defect": "As as an interstitial, or on a site beside an interstitial Cu atom", "not_calculated": "The learned potential put this defect's forms, and any routes that it found, over 1 eV above another's."}], "result": {"in the perfect crystal": {"carried_in_r²SCAN_by": "As in place of Cu, with one Cu vacancy", "activation_energy_eV": {"r²SCAN": 1.64, "PBEsol": 1.78, "RPBE": 1.43}}, "along [-101]": {"carried_in_r²SCAN_by": "As in place of Cu, with one Cu vacancy", "activation_energy_eV": {"r²SCAN": 1.41, "PBEsol": 1.53, "RPBE": 1.3}}, "along [1-21]": {"carried_in_r²SCAN_by": "As in place of Cu, with one Cu vacancy", "activation_energy_eV": {"r²SCAN": 1.41, "PBEsol": 1.53, "RPBE": 1.3}}, "segregation_energy_eV_negative_if_bound": {"r²SCAN": 0.08, "PBEsol": 0.02, "RPBE": -0.01}, "easiest_top_over_the_lowest_state_in_the_perfect_crystal_eV": {"r²SCAN": 1.49, "PBEsol": 1.55, "RPBE": 1.29}, "easiest_direction_less_the_perfect_crystal_eV": {"r²SCAN": -0.23, "PBEsol": -0.25, "RPBE": -0.14}, "agreement": "The methods agree on the sign. In r²SCAN, PBEsol and RPBE the activation energy is lower along the interface. They span 0.11 eV, or 44% of the largest.", "with_the_segregation_energy_counted": {"about": "That difference plus the segregation energy is the change in the activation energy of the flux of As, while it's dilute and in equilibrium with the perfect crystal. A strongly bound one soon fills its sites, and then gains less.", "easiest_direction_less_the_perfect_crystal_eV": {"r²SCAN": -0.15, "PBEsol": -0.23, "RPBE": -0.14}, "agreement": "The methods agree on the sign. In r²SCAN, PBEsol and RPBE that flux has a lower activation energy along the interface. They span 0.09 eV, or 39% of the largest."}, "log10_rates": {"about": "The common logarithm of (kT/h) exp(−E/kT), per second, with that activation energy as E. The prefactor is assumed, and entropies and correlation are left out, so it may be off by a few powers of ten.", "at_100_C": {"easiest direction": {"r²SCAN": -6.2, "PBEsol": -7.8, "RPBE": -4.7, "spread": 3.1}, "perfect crystal": {"r²SCAN": -9.3, "PBEsol": -11.2, "RPBE": -6.4, "spread": 4.8}}, "at_400_C": {"easiest direction": {"r²SCAN": 2.6, "PBEsol": 1.7, "RPBE": 3.4, "spread": 1.7}, "perfect crystal": {"r²SCAN": 0.9, "PBEsol": -0.2, "RPBE": 2.4, "spread": 2.6}}}}, "structures": {"of": "As in place of Cu, with one Cu vacancy, at the interface, relaxed in r²SCAN", "cell_A": [[7.5849, 4.3791, 0.0], [-7.5849, 4.3791, 0.0], [0.0, 0.0, 23.9352]], "interface_at_z_A": 11.97, "symbols": "Ta Ta Ta N N N Ta Ta Ta N N N Ta Ta Ta N N N Cu Cu Cu Cu Cu Cu Cu Cu Cu Cu Cu Cu N N N Ta Ta Ta N N N Ta Ta Ta N N N N N N Ta Ta Ta N N N Ta Ta Ta N N N N N N Ta Ta Ta N N N Ta Ta Ta N N N Cu Cu Cu Cu Cu Cu Cu Cu Cu Cu Cu Cu Cu Cu Cu Cu Cu Cu Cu Cu Cu Cu Cu Cu Cu Cu Cu Cu Cu Cu Cu Cu Cu Cu Cu Cu Cu Cu Cu Cu Cu Cu Cu Cu Cu Cu Cu Cu Cu Cu Cu Cu Cu Cu Cu Cu Cu Cu Cu Cu Cu Cu Cu Cu Cu Cu Cu Cu Cu Cu As", "lowest_form_A": [[-1.68, 2.92, 19.83], [3.37, 0.01, 19.83], [0.84, 1.46, 19.83], [1.68, 2.92, 20.98], [1.68, 0.0, 21.09], [-0.84, 1.46, 21.1], [-4.21, 7.3, 19.83], [0.84, 4.39, 19.83], [-1.69, 5.84, 19.83], [-0.84, 7.3, 20.98], [-0.84, 4.38, 21.09], [-3.37, 5.84, 21.1], [0.85, 7.3, 19.83], [5.9, 4.39, 19.83], [3.37, 5.84, 19.83], [4.21, 7.3, 20.98], [4.21, 4.38, 21.09], [1.68, 5.84, 21.1], [1.68, 2.92, 22.86], [2.97, 0.68, 22.65], [0.45, 0.78, 22.65], [-0.9, 2.92, 22.65], [-0.84, 7.3, 22.86], [0.45, 5.06, 22.65], [-2.08, 5.16, 22.65], [-3.43, 7.3, 22.65], [4.21, 7.3, 22.86], [5.5, 5.06, 22.65], [2.98, 5.16, 22.65], [1.63, 7.3, 22.65], [1.68, 2.92, 12.86], [1.69, 0.01, 12.75], [-0.85, 1.43, 12.77], [-1.67, 2.93, 13.97], [3.36, 0.01, 14.02], [0.83, 1.46, 14.01], [1.68, 2.92, 15.51], [1.68, 0.0, 15.5], [-0.85, 1.47, 15.5], [3.37, 2.92, 16.92], [3.37, 0.0, 16.92], [0.84, 1.46, 16.92], [1.68, 2.92, 18.34], [1.68, 0.0, 18.34], [-0.84, 1.46, 18.34], [-0.84, 7.31, 12.88], [-0.85, 4.42, 12.76], [-3.37, 5.85, 12.77], [-4.22, 7.31, 14.02], [0.83, 4.38, 14.01], [-1.69, 5.84, 14.02], [-0.84, 7.3, 15.52], [-0.85, 4.38, 15.5], [-3.38, 5.84, 15.51], [0.84, 7.3, 16.92], [0.84, 4.38, 16.92], [-1.69, 5.84, 16.93], [-0.84, 7.3, 18.34], [-0.84, 4.38, 18.34], [-3.37, 5.84, 18.34], [4.22, 7.3, 12.86], [4.22, 4.38, 12.76], [1.69, 5.84, 12.76], [0.85, 7.3, 14.02], [5.89, 4.38, 14.02], [3.36, 5.84, 14.02], [4.21, 7.3, 15.5], [4.21, 4.38, 15.51], [1.68, 5.84, 15.5], [5.9, 7.3, 16.91], [5.9, 4.38, 16.93], [3.37, 5.84, 16.92], [4.21, 7.3, 18.34], [4.21, 4.38, 18.34], [1.68, 5.84, 18.34], [2.96, 2.17, 0.84], [4.23, 0.02, 0.84], [1.69, -0.0, 0.78], [0.4, 2.19, 0.84], [-0.83, 1.46, 2.91], [-2.09, 3.65, 2.88], [0.43, 3.65, 2.88], [1.69, 1.45, 2.89], [0.44, 0.72, 4.96], [-0.82, 2.92, 4.95], [1.71, 2.92, 4.96], [2.96, 0.73, 4.95], [1.72, -0.01, 7.01], [0.45, 2.16, 7.01], [2.99, 2.18, 7.03], [4.23, 0.0, 7.02], [1.76, 1.39, 9.09], [-0.82, 1.45, 9.16], [-2.08, 3.67, 9.06], [1.7, 2.93, 11.0], [3.02, 0.68, 11.21], [0.44, 0.81, 11.24], [0.43, 6.55, 0.84], [1.7, 4.39, 0.84], [-0.84, 4.38, 0.77], [-2.12, 6.57, 0.84], [-3.36, 5.84, 2.91], [-4.62, 8.03, 2.89], [-2.1, 8.03, 2.88], [-0.84, 5.83, 2.89], [-2.09, 5.11, 4.96], [-3.35, 7.3, 4.96], [-0.83, 7.3, 4.95], [0.44, 5.11, 4.96], [-0.83, 4.39, 6.98], [-2.08, 6.57, 7.04], [0.45, 6.58, 7.02], [1.71, 4.38, 7.04], [-2.08, 8.04, 9.09], [-0.81, 5.84, 9.09], [-3.32, 5.83, 9.17], [-4.55, 8.04, 9.08], [-0.82, 7.3, 11.01], [0.46, 5.04, 11.25], [-2.02, 5.12, 11.24], [-3.39, 7.3, 11.22], [5.48, 6.55, 0.84], [6.76, 4.39, 0.84], [4.22, 4.38, 0.78], [2.93, 6.57, 0.84], [1.7, 5.84, 2.91], [0.44, 8.03, 2.89], [2.96, 8.03, 2.88], [4.22, 5.83, 2.89], [2.96, 5.11, 4.96], [1.71, 7.3, 4.95], [4.23, 7.3, 4.95], [5.5, 5.11, 4.95], [4.24, 4.38, 7.0], [2.97, 6.56, 7.03], [5.49, 6.56, 7.01], [6.76, 4.38, 7.02], [2.98, 8.01, 9.1], [4.27, 5.82, 9.08], [1.72, 5.86, 9.16], [0.46, 8.05, 9.09], [4.33, 7.31, 11.0], [5.58, 5.12, 11.23], [3.04, 5.18, 11.22], [1.66, 7.3, 11.21], [0.41, 3.62, 9.1]], "top_of_the_easiest_route_A": [[-1.68, 2.92, 19.83], [3.37, 0.01, 19.83], [0.84, 1.46, 19.83], [1.68, 2.92, 20.98], [1.68, 0.0, 21.09], [-0.84, 1.46, 21.1], [-4.21, 7.3, 19.83], [0.84, 4.39, 19.83], [-1.69, 5.84, 19.83], [-0.84, 7.3, 20.98], [-0.84, 4.38, 21.09], [-3.37, 5.84, 21.1], [0.85, 7.3, 19.83], [5.9, 4.39, 19.83], [3.37, 5.84, 19.83], [4.21, 7.3, 20.98], [4.21, 4.38, 21.09], [1.68, 5.84, 21.1], [1.68, 2.92, 22.86], [2.97, 0.68, 22.65], [0.45, 0.78, 22.65], [-0.9, 2.92, 22.65], [-0.84, 7.3, 22.86], [0.45, 5.06, 22.65], [-2.08, 5.16, 22.65], [-3.43, 7.3, 22.65], [4.21, 7.3, 22.86], [5.5, 5.06, 22.65], [2.98, 5.16, 22.65], [1.63, 7.3, 22.65], [1.68, 2.93, 12.83], [1.68, 0.0, 12.74], [-0.86, 1.46, 12.75], [-1.69, 2.92, 14.03], [3.36, 0.01, 14.01], [0.83, 1.46, 14.0], [1.68, 2.92, 15.5], [1.68, 0.01, 15.5], [-0.85, 1.46, 15.5], [3.36, 2.92, 16.92], [3.36, 0.0, 16.92], [0.84, 1.46, 16.92], [1.68, 2.92, 18.34], [1.68, 0.0, 18.34], [-0.84, 1.46, 18.34], [-0.85, 7.3, 12.87], [-0.86, 4.4, 12.77], [-3.38, 5.85, 12.76], [-4.22, 7.3, 14.01], [0.83, 4.39, 14.02], [-1.7, 5.84, 14.02], [-0.85, 7.3, 15.51], [-0.85, 4.38, 15.51], [-3.38, 5.84, 15.5], [0.84, 7.3, 16.92], [0.84, 4.38, 16.92], [-1.69, 5.84, 16.93], [-0.85, 7.3, 18.34], [-0.85, 4.38, 18.34], [-3.38, 5.84, 18.34], [4.2, 7.3, 12.88], [4.2, 4.38, 12.76], [1.68, 5.84, 12.76], [0.84, 7.3, 14.01], [5.88, 4.39, 14.02], [3.36, 5.84, 14.02], [4.21, 7.3, 15.51], [4.21, 4.38, 15.51], [1.68, 5.84, 15.5], [5.89, 7.3, 16.93], [5.9, 4.38, 16.92], [3.37, 5.84, 16.92], [4.21, 7.3, 18.34], [4.21, 4.38, 18.34], [1.68, 5.84, 18.34], [2.97, 2.16, 0.83], [4.24, 0.01, 0.84], [1.7, -0.01, 0.77], [0.41, 2.19, 0.84], [-0.82, 1.46, 2.9], [-2.07, 3.64, 2.89], [0.45, 3.64, 2.88], [1.72, 1.44, 2.87], [0.47, 0.71, 4.92], [-0.8, 2.91, 4.96], [1.75, 2.91, 4.93], [3.0, 0.72, 4.94], [1.74, -0.04, 6.97], [0.52, 2.14, 6.93], [3.04, 2.19, 6.99], [4.26, -0.0, 7.03], [1.87, 1.38, 9.03], [-2.14, 3.74, 9.11], [1.61, 2.98, 10.92], [2.97, 0.71, 11.2], [0.42, 0.81, 11.13], [-0.99, 2.97, 11.32], [0.44, 6.54, 0.84], [1.72, 4.39, 0.84], [-0.83, 4.37, 0.78], [-2.11, 6.57, 0.85], [-3.34, 5.83, 2.9], [-4.59, 8.02, 2.87], [-2.07, 8.03, 2.88], [-0.82, 5.82, 2.89], [-2.06, 5.09, 4.97], [-3.31, 7.29, 4.94], [-0.79, 7.28, 4.94], [0.46, 5.09, 4.97], [-0.77, 4.36, 7.05], [-2.03, 6.55, 7.03], [0.49, 6.55, 7.03], [1.74, 4.36, 7.03], [-2.07, 8.06, 9.06], [-0.78, 5.83, 9.09], [-3.3, 5.88, 9.14], [-4.58, 8.07, 9.06], [-0.85, 7.34, 10.99], [0.42, 5.12, 11.21], [-2.1, 5.22, 11.22], [-3.47, 7.33, 11.19], [5.5, 6.55, 0.84], [6.77, 4.39, 0.84], [4.23, 4.38, 0.77], [2.94, 6.57, 0.84], [1.71, 5.82, 2.91], [0.46, 8.02, 2.87], [2.98, 8.02, 2.88], [4.24, 5.82, 2.89], [3.0, 5.09, 4.95], [1.74, 7.28, 4.94], [4.26, 7.29, 4.97], [5.53, 5.11, 4.96], [4.28, 4.37, 7.0], [3.0, 6.53, 7.03], [5.54, 6.55, 7.05], [6.79, 4.36, 7.0], [2.96, 7.98, 9.06], [4.27, 5.82, 9.08], [1.7, 5.81, 9.14], [0.44, 8.06, 9.05], [4.17, 7.31, 11.01], [5.5, 5.07, 11.19], [2.96, 5.17, 11.2], [1.61, 7.33, 11.18], [-0.15, 2.5, 9.18]]}, "run_times": ["search for forms and paths on the learned potential PET-MAD, 13 runs (107 to 147 atoms): 2 to 4,017 s each on 8 vCPUs (AMD EPYC, Intel Xeon).", "search for forms and paths on the learned potential PET-MAD, 2 runs (146 to 148 atoms): 873 to 5,039 s each on 16 vCPUs (Intel Xeon).", "force constants on the learned potential PET-MAD, from which DFT's optimiser starts, 8 runs (146 to 147 atoms): 45 to 141 s each on 8 vCPUs (AMD EPYC, Intel Xeon).", "r²SCAN relaxations of forms, paths and saddles in the DFT code, 11 runs (146 to 147 atoms): 17 to 82 s each on one H100.", "r²SCAN single point, with a search for lower electronic states, in the DFT code, 13 runs (107 to 147 atoms): 38 to 109 s each on one H100.", "PBEsol stresses of the perfect crystal, for its lattice, in the DFT code (1 atoms): 4 s on 16 vCPUs (AMD EPYC).", "PBEsol single point, with a search for lower electronic states, in the DFT code, 9 runs (107 to 147 atoms): 24 to 48 s each on one H100.", "RPBE stresses of the perfect crystal, for its lattice, in the DFT code (1 atoms): 5 s on 16 vCPUs (AMD EPYC).", "RPBE single point, with a search for lower electronic states, in the DFT code, 9 runs (107 to 147 atoms): 26 to 37 s each on one H100.", "r²SCAN single point, with a search for lower electronic states, in the DFT code (147 atoms): 881 s on 16 vCPUs (AMD EPYC).", "PBEsol single point, with a search for lower electronic states, in the DFT code (147 atoms): 477 s on 16 vCPUs (AMD EPYC).", "RPBE single point, with a search for lower electronic states, in the DFT code (147 atoms): 590 s on 16 vCPUs (AMD EPYC).", "r²SCAN relaxations of forms, paths and saddles in the DFT code, 4 runs (107 to 108 atoms): 261 to 684 s each on 8 vCPUs (AMD EPYC 9755)."]}